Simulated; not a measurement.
{"formula": "Sc4GaBiO", "space_group": "Cmcm", "property": "electric field gradients and quadrupole couplings", "method": {"name": "r²SCAN", "program": "dft", "known_error": "In our tests on 74 crystals, none a known magnet or with a U, 83 quadrupole couplings lay typically 10% from the measured ones, but small ones can be far off, and in four salts with nearly degenerate d orbitals Fe's Mössbauer splittings were mostly 1.6 to 3 times too large."}, "notes": ["The gradients are for atoms at rest. Vzz is the tensor's principal value of largest size. A coupling is the size of eQVzz/h, for the isotope's tabulated quadrupole moment Q (Stone, IAEA, INDC(NDS)-0833, 2021, and for Bi arXiv:2503.19488). A site's number counts its element's sites in the structure's order. The gradients are calculated with harder PAW data than usual, which can change the gradients at elements other than Bi by about a tenth.", "Spin–orbit coupling is left out, which can move the gradients at and beside Bi. In our tests it moved some heavy elements' by next to nothing, and Bi's in Bi₂Se₃ by over half.", "The gradients are those of the magnetic state, whose order, uneven filling of the orbitals or slight distortion can give a site a gradient or an asymmetry that the structure's symmetry forbids. Where it makes a site's atoms differ, the largest is given. An NQR line leaves out the hyperfine field of that order, which would split it.", "The remaining notes are on the crystal's structure and ground state.", "r²SCAN can give a metal moments that are too large, or that the real one lacks, and can choose the wrong order."], "caution": "Some of these results are doubtful; see the notes after them.", "values": {"sites": {"Sc1": {"Vzz_1e21_V_per_m2": 1.07, "asymmetry": 0.24, "isotope": "45Sc", "quadrupole_coupling_size_MHz": 5.71, "highest_NQR_line_MHz": 1.22}, "Sc2": {"Vzz_1e21_V_per_m2": 1.59, "asymmetry": 0.01, "isotope": "45Sc", "quadrupole_coupling_size_MHz": 8.45, "highest_NQR_line_MHz": 1.81}, "Sc3": {"Vzz_1e21_V_per_m2": -4.63, "asymmetry": 0.87, "isotope": "45Sc", "quadrupole_coupling_size_MHz": 24.6, "highest_NQR_line_MHz": 4.84}, "Ga": {"Vzz_1e21_V_per_m2": -2.75, "asymmetry": 0.25, "isotope": "69Ga", "quadrupole_coupling_size_MHz": 11.4, "highest_NQR_line_MHz": 5.74}, "Bi": {"Vzz_1e21_V_per_m2": 3.82, "asymmetry": 0.27, "Vzz_axis": "along a (towards a neighbouring Sc)", "isotope": "209Bi", "quadrupole_coupling_size_MHz": 39.0, "highest_NQR_line_MHz": 6.46}, "O": {"Vzz_1e21_V_per_m2": 2.83, "asymmetry": 0.02, "isotope": "17O", "quadrupole_coupling_size_MHz": 1.75, "highest_NQR_line_MHz": 0.526}}}, "structure": {"cell": {"a": 5.987, "b": 15.454, "c": 6.001}, "sites": [["Sc", "4c", 0, 0.0679, 0.25], ["Sc", "4c", 0, 0.4108, 0.25], ["Sc", "8d", 0.25, 0.25, 0], ["Ga", "4c", 0, 0.8839, 0.25], ["Bi", "4c", 0, 0.6046, 0.25], ["O", "4c", 0, 0.259, 0.25]], "relaxed_in": "r²SCAN", "starting_structure": "a calculated one from the Alexandria database"}, "ground_state": {"method": "r²SCAN", "program": "dft", "energy_above_hull_meV_per_atom": 88, "magnetic_order": "ferromagnetic"}, "notes_on_the_results": {"notes": ["By Löwdin's projections, Bi's p orbital along the axis of Vzz holds 1.33 electrons, and the two across it 1.34 each on average. These counts move charge from anions to cations, so they compare only between sites with like neighbours, and to about 0.03 electron. In our tests an imbalance of under 0.2 electron followed the gradient poorly.", "At Sc1, Sc2, Sc3, Ga and O, a coarser mesh of k-points may change the gradient by up to a quarter, or by 0.04 × 10²¹ V/m² where it is small.", "Where the asymmetry is near 1, Vzz's sign and axis say little."]}, "run_times": {"this_property": ["r²SCAN single point with electric field gradients, 2 runs (14 atoms, spin-polarised, 800 eV cutoff): 1.8 min (320 k-points) and 4.1 min (756 k-points) on 16 vCPUs (Intel Xeon).", "r²SCAN single point (14 atoms, 320 k-points, spin-polarised): 48 s on 16 vCPUs (Intel Xeon).", "Together these used 1.8 vCPU-hours."]}}